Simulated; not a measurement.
{"material": "amorphous Al₀.₈Sn₀.₂O₁.₆ on GaN", "family": "amorphous insulators on GaN and silicon carbide", "design": {"channel": "GaN", "host": "Al", "guest": "Sn", "share": 0.2, "nitrogen": 0}, "what": "one periodic stack of amorphous Al₀.₈Sn₀.₂O₁.₆ and GaN(0001), with two interfaces", "formula": "Al40Ga120Sn10H18N120O89", "method": "Quenched from the melt with the learned potential PET-MAD, and partly relaxed in r²SCAN with the channel's inner planes held. The barriers use this stack's line-up, HSE06 edges for the channel, and dielectric-dependent PBE0 edges for the vibrating glass. The channel is two mirrored halves, whose backs are capped with hydrogen and face each other across a gap.", "check_against_measurements": {"summary": "Barriers for holes were compared with 18 photoemission values from three groups, mostly of simple oxides on GaN. A change of insulator within one group's values was 0.63 eV off, against 1.03 eV for predicting no change, but among the metal oxides alone it was hardly better than predicting no change. Barriers for electrons failed the same check (1.6 eV off, no better than no change), and oxynitrides, the interface's own dipole and the other properties are unchecked.", "properties": {"barrier for holes": {"bar": "missed, with an error in a change of 0.63 eV, where 0.5 was allowed and predicting no change gives 1.03", "least_change_taken_as_resolved": "0.65 eV"}}, "failed": {"barrier for electrons": "an error in a change of 1.63 eV, against a bar of 0.50 and 1.60 for predicting no change"}}, "known_limit": "Against 12 measured cases on GaN and SiC, ten of this method's conduction edges were within about 0.8 eV, as often high as low. MgO's was about 3 eV too low, and that of an oxide of Al and Ti 1.5 eV too high. So a change in the barrier for electrons between insulators was no better than predicting none.", "caveats": ["By our own rule, a cell is partly crystallised if its cations' strongest Bragg peak is over half a perfect crystal's. Glassy ones have 0.15 to 0.4 of it, and some lie between.", "The hybrid's gaps of these glasses can miss those of real films by about 2 eV either way. Silica's is 9.9 eV against a measured 8.9 (Afanas'ev and Stesmans, 2000), and MgO's barriers on GaN are 2.3 eV for holes and 0.1 for electrons, against a measured 1.2 and 2.8 (Supardan and colleagues, 2019)."], "against_photoemission": "This very pair wasn't compared. In the check's Al₂O₃ on GaN, the insulator's conduction edge over the channel's valence edge is 0.13 eV above the median of 3 series of measurements (whose values span 0.8 eV), and the barrier for holes is within 0.1 eV of the median of 2 series of measurements (whose values span 0.8 eV). This design may miss by another amount.", "quench_ps": 13.8, "partly_crystallised": false, "strongest_bragg_peak_of_the_cations": 0.377, "barriers_ev": {"electrons": 0.514, "holes": 1.814}, "r2scan_gap_at_one_k_point_ev": 2.024, "largest_force_left_ev_angstrom": 0.147, "structure_from_learned_potential": {"lattice_angstrom": [[9.567, 5.524, 0.0], [-9.567, 5.524, 0.0], [0.0, 0.0, 46.417]], "sites_fractional": [["Ga", 0.9989, 0.4979, 0.6059], ["Ga", 0.1678, 0.8328, 0.6059], ["Ga", 0.9909, 0.9863, 0.6069], ["Ga", 0.1625, 0.3363, 0.6065], ["Ga", 0.3405, 0.6743, 0.6033], ["Ga", 0.33, 0.1631, 0.6042], ["Ga", 0.4982, 0.4979, 0.6026], ["Ga", 0.6673, 0.8379, 0.602], ["Ga", 0.4993, 0.0009, 0.6022], ["Ga", 0.6657, 0.3309, 0.6017], ["Ga", 0.8327, 0.6591, 0.6041], ["Ga", 0.8409, 0.165, 0.6061], ["N", 0.1669, 0.6648, 0.5921], ["N", 0.331, 0.9996, 0.5897], ["N", 0.16, 0.1638, 0.594], ["N", 0.3317, 0.4999, 0.5906], ["N", 0.5006, 0.8364, 0.5881], ["N", 0.4966, 0.3304, 0.5898], ["N", 0.6666, 0.6666, 0.5914], ["N", 0.8384, 0.0017, 0.5896], ["N", 0.6724, 0.1653, 0.5914], ["N", 0.8343, 0.4964, 0.5895], ["N", 0.9994, 0.8279, 0.591], ["N", 0.9993, 0.3338, 0.5908], ["Ga", 0.1662, 0.6663, 0.5493], ["Ga", 0.3324, 0.9996, 0.5482], ["Ga", 0.1647, 0.1662, 0.55], ["Ga", 0.3323, 0.4996, 0.5487], ["Ga", 0.4998, 0.8335, 0.5473], ["Ga", 0.4991, 0.3325, 0.548], ["Ga", 0.6671, 0.6669, 0.5486], ["Ga", 0.835, 0.0013, 0.5484], ["Ga", 0.6685, 0.1661, 0.5487], ["Ga", 0.8344, 0.5, 0.5481], ["Ga", 0.0004, 0.8333, 0.5491], ["Ga", 0.9998, 0.3335, 0.5491], ["N", 0.0, 0.5, 0.5347], ["N", 0.1667, 0.8333, 0.5347], ["N", 0.0, 0.0, 0.5347], ["N", 0.1667, 0.3333, 0.5347], ["N", 0.3333, 0.6667, 0.5347], ["N", 0.3333, 0.1667, 0.5347], ["N", 0.5, 0.5, 0.5347], ["N", 0.6667, 0.8333, 0.5347], ["N", 0.5, 0.0, 0.5347], ["N", 0.6667, 0.3333, 0.5347], ["N", 0.8333, 0.6667, 0.5347], ["N", 0.8333, 0.1667, 0.5347], ["Ga", 0.0, 0.5, 0.4926], ["Ga", 0.1667, 0.8333, 0.4926], ["Ga", 0.0, 0.0, 0.4926], ["Ga", 0.1667, 0.3333, 0.4926], ["Ga", 0.3333, 0.6667, 0.4926], ["Ga", 0.3333, 0.1667, 0.4926], ["Ga", 0.5, 0.5, 0.4926], ["Ga", 0.6667, 0.8333, 0.4926], ["Ga", 0.5, 0.0, 0.4926], ["Ga", 0.6667, 0.3333, 0.4926], ["Ga", 0.8333, 0.6667, 0.4926], ["Ga", 0.8333, 0.1667, 0.4926], ["N", 0.1667, 0.6667, 0.4788], ["N", 0.3333, 1.0, 0.4788], ["N", 0.1667, 0.1667, 0.4788], ["N", 0.3333, 0.5, 0.4788], ["N", 0.5, 0.8333, 0.4788], ["N", 0.5, 0.3333, 0.4788], ["N", 0.6667, 0.6667, 0.4788], ["N", 0.8333, 1.0, 0.4788], ["N", 0.6667, 0.1667, 0.4788], ["N", 0.8333, 0.5, 0.4788], ["N", 0.0, 0.8333, 0.4788], ["N", 1.0, 0.3333, 0.4788], ["Ga", 0.1667, 0.6667, 0.4366], ["Ga", 0.3333, 1.0, 0.4366], ["Ga", 0.1667, 0.1667, 0.4366], ["Ga", 0.3333, 0.5, 0.4366], ["Ga", 0.5, 0.8333, 0.4366], ["Ga", 0.5, 0.3333, 0.4366], ["Ga", 0.6667, 0.6667, 0.4366], ["Ga", 0.8333, 1.0, 0.4366], ["Ga", 0.6667, 0.1667, 0.4366], ["Ga", 0.8333, 0.5, 0.4366], ["Ga", 0.0, 0.8333, 0.4366], ["Ga", 1.0, 0.3333, 0.4366], ["N", 0.0, 0.5, 0.4228], ["N", 0.1667, 0.8333, 0.4228], ["N", 0.0, 0.0, 0.4228], ["N", 0.1667, 0.3333, 0.4228], ["N", 0.3333, 0.6667, 0.4228], ["N", 0.3333, 0.1667, 0.4228], ["N", 0.5, 0.5, 0.4228], ["N", 0.6667, 0.8333, 0.4228], ["N", 0.5, 0.0, 0.4228], ["N", 0.6667, 0.3333, 0.4228], ["N", 0.8333, 0.6667, 0.4228], ["N", 0.8333, 0.1667, 0.4228], ["Ga", 0.0, 0.5, 0.3807], ["Ga", 0.1667, 0.8333, 0.3807], ["Ga", 0.0, 0.0, 0.3807], ["Ga", 0.1667, 0.3333, 0.3807], ["Ga", 0.3333, 0.6667, 0.3807], ["Ga", 0.3333, 0.1667, 0.3807], ["Ga", 0.5, 0.5, 0.3807], ["Ga", 0.6667, 0.8333, 0.3807], ["Ga", 0.5, 0.0, 0.3807], ["Ga", 0.6667, 0.3333, 0.3807], ["Ga", 0.8333, 0.6667, 0.3807], ["Ga", 0.8333, 0.1667, 0.3807], ["N", 0.1667, 0.6667, 0.3669], ["N", 0.3333, 1.0, 0.3669], ["N", 0.1667, 0.1667, 0.3669], ["N", 0.3333, 0.5, 0.3669], ["N", 0.5, 0.8333, 0.3669], ["N", 0.5, 0.3333, 0.3669], ["N", 0.6667, 0.6667, 0.3669], ["N", 0.8333, 1.0, 0.3669], ["N", 0.6667, 0.1667, 0.3669], ["N", 0.8333, 0.5, 0.3669], ["N", 0.0, 0.8333, 0.3669], ["N", 1.0, 0.3333, 0.3669], ["H", 0.3333, 1.0, 0.3449], ["H", 0.1667, 0.1667, 0.3449], ["H", 0.3333, 0.5, 0.3449], ["H", 0.5, 0.8333, 0.3449], ["H", 0.6667, 0.6667, 0.3449], ["H", 0.6667, 0.1667, 0.3449], ["H", 0.8333, 0.5, 0.3449], ["H", 0.0, 0.8333, 0.3449], ["H", 1.0, 0.3333, 0.3449], ["Ga", 0.0035, 0.4982, 0.0038], ["Ga", 0.1704, 0.8312, 0.0007], ["Ga", 0.005, 0.9984, 0.9998], ["Ga", 0.1698, 0.3315, 0.0008], ["Ga", 0.3342, 0.6651, 0.9997], ["Ga", 0.3384, 0.1673, 0.9993], ["Ga", 0.5037, 0.5018, 0.0012], ["Ga", 0.6685, 0.8291, 0.9978], ["Ga", 0.502, 0.9987, 0.9992], ["Ga", 0.6679, 0.3316, 0.0007], ["Ga", 0.8389, 0.6679, 0.9984], ["Ga", 0.8429, 0.1698, 0.998], ["N", 0.1712, 0.666, 0.0153], ["N", 0.3367, 0.0003, 0.0135], ["N", 0.1708, 0.1638, 0.014], ["N", 0.3344, 0.4998, 0.0143], ["N", 0.5045, 0.8333, 0.0127], ["N", 0.503, 0.3337, 0.0142], ["N", 0.6732, 0.6679, 0.0135], ["N", 0.8346, 0.9986, 0.012], ["N", 0.6715, 0.1636, 0.0129], ["N", 0.8329, 0.5002, 0.0143], ["N", 0.0037, 0.8327, 0.0138], ["N", 0.0041, 0.3307, 0.0151], ["Ga", 0.168, 0.667, 0.0565], ["Ga", 0.3339, 0.0004, 0.0556], ["Ga", 0.1673, 0.166, 0.0558], ["Ga", 0.3331, 0.5001, 0.056], ["Ga", 0.5011, 0.8335, 0.0552], ["Ga", 0.5003, 0.3333, 0.056], ["Ga", 0.6682, 0.6674, 0.0555], ["Ga", 0.833, 0.9999, 0.0548], ["Ga", 0.6677, 0.1658, 0.0553], ["Ga", 0.8325, 0.5006, 0.056], ["Ga", 0.0002, 0.8331, 0.0557], ["Ga", 0.0003, 0.3321, 0.0565], ["N", 0.0, 0.5, 0.0697], ["N", 0.1667, 0.8333, 0.0697], ["N", 0.0, 0.0, 0.0697], ["N", 0.1667, 0.3333, 0.0697], ["N", 0.3333, 0.6667, 0.0697], ["N", 0.3333, 0.1667, 0.0697], ["N", 0.5, 0.5, 0.0697], ["N", 0.6667, 0.8333, 0.0697], ["N", 0.5, 0.0, 0.0697], ["N", 0.6667, 0.3333, 0.0697], ["N", 0.8333, 0.6667, 0.0697], ["N", 0.8333, 0.1667, 0.0697], ["Ga", 0.0, 0.5, 0.1119], ["Ga", 0.1667, 0.8333, 0.1119], ["Ga", 0.0, 0.0, 0.1119], ["Ga", 0.1667, 0.3333, 0.1119], ["Ga", 0.3333, 0.6667, 0.1119], ["Ga", 0.3333, 0.1667, 0.1119], ["Ga", 0.5, 0.5, 0.1119], ["Ga", 0.6667, 0.8333, 0.1119], ["Ga", 0.5, 0.0, 0.1119], ["Ga", 0.6667, 0.3333, 0.1119], ["Ga", 0.8333, 0.6667, 0.1119], ["Ga", 0.8333, 0.1667, 0.1119], ["N", 0.1667, 0.6667, 0.1257], ["N", 0.3333, 1.0, 0.1257], ["N", 0.1667, 0.1667, 0.1257], ["N", 0.3333, 0.5, 0.1257], ["N", 0.5, 0.8333, 0.1257], ["N", 0.5, 0.3333, 0.1257], ["N", 0.6667, 0.6667, 0.1257], ["N", 0.8333, 1.0, 0.1257], ["N", 0.6667, 0.1667, 0.1257], ["N", 0.8333, 0.5, 0.1257], ["N", 0.0, 0.8333, 0.1257], ["N", 1.0, 0.3333, 0.1257], ["Ga", 0.1667, 0.6667, 0.1679], ["Ga", 0.3333, 1.0, 0.1679], ["Ga", 0.1667, 0.1667, 0.1679], ["Ga", 0.3333, 0.5, 0.1679], ["Ga", 0.5, 0.8333, 0.1679], ["Ga", 0.5, 0.3333, 0.1679], ["Ga", 0.6667, 0.6667, 0.1679], ["Ga", 0.8333, 1.0, 0.1679], ["Ga", 0.6667, 0.1667, 0.1679], ["Ga", 0.8333, 0.5, 0.1679], ["Ga", 0.0, 0.8333, 0.1679], ["Ga", 1.0, 0.3333, 0.1679], ["N", 0.0, 0.5, 0.1816], ["N", 0.1667, 0.8333, 0.1816], ["N", 0.0, 0.0, 0.1816], ["N", 0.1667, 0.3333, 0.1816], ["N", 0.3333, 0.6667, 0.1816], ["N", 0.3333, 0.1667, 0.1816], ["N", 0.5, 0.5, 0.1816], ["N", 0.6667, 0.8333, 0.1816], ["N", 0.5, 0.0, 0.1816], ["N", 0.6667, 0.3333, 0.1816], ["N", 0.8333, 0.6667, 0.1816], ["N", 0.8333, 0.1667, 0.1816], ["Ga", 0.0, 0.5, 0.2238], ["Ga", 0.1667, 0.8333, 0.2238], ["Ga", 0.0, 0.0, 0.2238], ["Ga", 0.1667, 0.3333, 0.2238], ["Ga", 0.3333, 0.6667, 0.2238], ["Ga", 0.3333, 0.1667, 0.2238], ["Ga", 0.5, 0.5, 0.2238], ["Ga", 0.6667, 0.8333, 0.2238], ["Ga", 0.5, 0.0, 0.2238], ["Ga", 0.6667, 0.3333, 0.2238], ["Ga", 0.8333, 0.6667, 0.2238], ["Ga", 0.8333, 0.1667, 0.2238], ["N", 0.1667, 0.6667, 0.2376], ["N", 0.3333, 1.0, 0.2376], ["N", 0.1667, 0.1667, 0.2376], ["N", 0.3333, 0.5, 0.2376], ["N", 0.5, 0.8333, 0.2376], ["N", 0.5, 0.3333, 0.2376], ["N", 0.6667, 0.6667, 0.2376], ["N", 0.8333, 1.0, 0.2376], ["N", 0.6667, 0.1667, 0.2376], ["N", 0.8333, 0.5, 0.2376], ["N", 0.0, 0.8333, 0.2376], ["N", 1.0, 0.3333, 0.2376], ["H", 0.3333, 1.0, 0.2596], ["H", 0.1667, 0.1667, 0.2596], ["H", 0.3333, 0.5, 0.2596], ["H", 0.5, 0.8333, 0.2596], ["H", 0.6667, 0.6667, 0.2596], ["H", 0.6667, 0.1667, 0.2596], ["H", 0.8333, 0.5, 0.2596], ["H", 0.0, 0.8333, 0.2596], ["H", 1.0, 0.3333, 0.2596], ["Sn", 0.5158, 0.1624, 0.9333], ["Al", 0.5019, 0.1036, 0.764], ["O", 0.9659, 0.2622, 0.8876], ["Sn", 0.3257, 0.9849, 0.6675], ["O", 0.7898, 0.7146, 0.8425], ["O", 0.9213, 0.9197, 0.6444], ["Al", 0.6674, 0.1604, 0.6978], ["Al", 0.7459, 0.8606, 0.7124], ["O", 0.3673, 0.966, 0.829], ["O", 0.4905, 0.5132, 0.9624], ["O", 0.0759, 0.3852, 0.7051], ["O", 0.3707, 0.1472, 0.7508], ["O", 0.7, 0.7579, 0.681], ["Sn", 0.414, 0.5378, 0.7713], ["Al", 0.7703, 0.6795, 0.8782], ["O", 0.8142, 0.3444, 0.8601], ["Al", 0.5302, 0.8794, 0.6603], ["Sn", 0.3484, 0.3472, 0.9376], ["O", 0.6738, 0.3059, 0.9613], ["O", 0.8674, 0.2066, 0.8266], ["O", 0.4622, 0.935, 0.7721], ["Al", 0.9669, 0.612, 0.7711], ["Al", 0.3284, 0.6851, 0.7076], ["O", 0.5232, 0.7365, 0.789], ["O", 0.3532, 0.6813, 0.9601], ["O", 0.9, 0.5074, 0.7345], ["O", 0.4864, 0.4421, 0.7981], ["O", 0.3932, 0.5135, 0.9141], ["O", 0.8918, 0.2143, 0.9584], ["O", 0.5199, 0.1981, 0.8582], ["O", 0.0436, 0.7794, 0.7514], ["O", 0.8764, 0.0343, 0.9191], ["O", 0.3425, 0.1592, 0.6444], ["O", 0.1694, 0.8413, 0.6449], ["Al", 0.1555, 0.5439, 0.8027], ["O", 0.9328, 0.0033, 0.8379], ["Al", 0.8484, 0.7576, 0.6661], ["O", 0.338, 0.5408, 0.6924], ["O", 0.6848, 0.4565, 0.6896], ["O", 0.86, 0.8775, 0.7871], ["Al", 0.495, 0.2632, 0.724], ["O", 0.583, 0.4173, 0.7467], ["Al", 0.3429, 0.5269, 0.655], ["O", 0.4954, 0.1594, 0.6881], ["Sn", 0.7616, 0.5698, 0.7266], ["O", 0.8776, 0.4861, 0.9219], ["O", 0.4019, 0.8433, 0.6887], ["Sn", 0.839, 0.8433, 0.9342], ["Al", 0.0452, 0.4893, 0.7293], ["O", 0.9836, 0.4925, 0.9651], ["O", 0.3983, 0.67, 0.7414], ["O", 0.9266, 0.704, 0.6944], ["O", 0.9069, 0.1751, 0.6452], ["O", 0.6608, 0.7929, 0.9575], ["Al", 0.8077, 0.1254, 0.8998], ["O", 0.715, 0.2059, 0.916], ["O", 0.2274, 0.1994, 0.8013], ["Al", 0.8229, 0.0028, 0.6621], ["Al", 0.64, 0.4246, 0.7863], ["Al", 0.8164, 0.4497, 0.8878], ["O", 0.4796, 0.7959, 0.9147], ["O", 0.1853, 0.8434, 0.8627], ["Al", 0.9002, 0.8419, 0.82], ["O", 0.1704, 0.3023, 0.9618], ["O", 0.7489, 0.4282, 0.8169], ["Al", 0.8385, 0.3392, 0.945], ["Al", 0.3197, 0.3646, 0.8222], ["O", 0.6825, 0.4922, 0.8821], ["Al", 0.0827, 0.0515, 0.7055], ["Al", 0.2366, 0.1815, 0.7632], ["Al", 0.8082, 0.4544, 0.6625], ["O", 0.37, 0.1923, 0.9596], ["O", 0.6547, 0.3391, 0.6411], ["O", 0.6632, 0.9161, 0.735], ["Al", 0.5301, 0.8352, 0.7579], ["O", 0.2559, 0.7236, 0.8084], ["Al", 0.0043, 0.6397, 0.9448], ["O", 0.4759, 0.9937, 0.9587], ["Al", 0.2264, 0.2497, 0.8768], ["Al", 0.9966, 0.3138, 0.8518], ["Al", 0.7906, 0.0331, 0.8377], ["Al", 0.9144, 0.5198, 0.8342], ["Al", 0.9471, 0.8713, 0.7581], ["O", 0.8186, 0.3112, 0.6838], ["O", 0.1604, 0.2099, 0.69], ["O", 0.1697, 0.4015, 0.6448], ["O", 0.2279, 0.1016, 0.8614], ["Sn", 0.4556, 0.8437, 0.8183], ["O", 0.3832, 0.9994, 0.9045], ["O", 0.9641, 0.4678, 0.6456], ["O", 0.71, 0.9974, 0.8731], ["O", 0.4601, 0.4695, 0.6428], ["O", 0.3926, 0.3726, 0.8577], ["Sn", 0.6729, 0.2206, 0.8287], ["O", 0.6829, 0.7489, 0.8991], ["O", 0.0101, 0.6604, 0.8089], ["Al", 0.0602, 0.7471, 0.8873], ["O", 0.7923, 0.5805, 0.7726], ["O", 0.9404, 0.6017, 0.868], ["Sn", 0.3283, 0.8242, 0.9337], ["O", 0.8755, 0.6942, 0.9581], ["O", 0.4846, 0.757, 0.8522], ["O", 0.4764, 0.9862, 0.6415], ["O", 0.9973, 0.0028, 0.9599], ["O", 0.271, 0.4769, 0.803], ["O", 0.1759, 0.9499, 0.6997], ["O", 0.4018, 0.696, 0.642], ["O", 0.1351, 0.7006, 0.915], ["Al", 0.0258, 0.1634, 0.9406], ["O", 0.0747, 0.5207, 0.7683], ["Sn", 0.4975, 0.3324, 0.6648], ["Al", 0.3427, 0.0234, 0.865], ["O", 0.6731, 0.904, 0.638], ["O", 0.1611, 0.6633, 0.7144], ["Al", 0.9911, 0.3395, 0.6673], ["O", 0.9275, 0.7797, 0.9015], ["O", 0.8225, 0.6198, 0.6431], ["O", 0.6789, 0.0184, 0.6824], ["O", 0.1431, 0.2745, 0.8458], ["O", 0.4629, 0.2855, 0.9095], ["O", 0.173, 0.2166, 0.9127], ["Al", 0.0849, 0.7735, 0.7138], ["Al", 0.1771, 0.8233, 0.8237], ["Al", 0.4819, 0.656, 0.9389], ["O", 0.8013, 0.7672, 0.7346], ["O", 0.4152, 0.3415, 0.7023], ["O", 0.5777, 0.2295, 0.7911], ["O", 0.64, 0.0177, 0.819], ["O", 0.0515, 0.4728, 0.8331], ["O", 0.1641, 0.7968, 0.9619], ["Al", 0.521, 0.3472, 0.8742], ["O", 0.6108, 0.1836, 0.7331], ["O", 0.0808, 0.0464, 0.7451], ["Al", 0.1189, 0.0848, 0.8305], ["Al", 0.5794, 0.8186, 0.8834], ["Al", 0.2543, 0.3643, 0.7082], ["O", 0.2773, 0.3559, 0.7478], ["O", 0.0897, 0.9201, 0.8164], ["O", 0.9059, 0.9934, 0.6967]]}, "structure_after_r2scan": {"lattice_angstrom": [[9.567, 5.524, 0.0], [-9.567, 5.524, 0.0], [0.0, 0.0, 46.417]], "sites_fractional": [["Ga", 0.997, 0.4984, 0.606], ["Ga", 0.1661, 0.8337, 0.6057], ["Ga", 0.9886, 0.9866, 0.6071], ["Ga", 0.1602, 0.3366, 0.6066], ["Ga", 0.3388, 0.6745, 0.6034], ["Ga", 0.328, 0.1636, 0.6042], ["Ga", 0.4964, 0.4983, 0.6028], ["Ga", 0.6654, 0.8387, 0.6022], ["Ga", 0.4974, 0.0012, 0.6023], ["Ga", 0.664, 0.3316, 0.6019], ["Ga", 0.8311, 0.6599, 0.6044], ["Ga", 0.8391, 0.1656, 0.606], ["N", 0.1654, 0.6653, 0.5922], ["N", 0.3297, 0.0004, 0.5898], ["N", 0.158, 0.164, 0.5941], ["N", 0.3301, 0.5001, 0.5907], ["N", 0.4989, 0.8368, 0.5882], ["N", 0.495, 0.331, 0.59], ["N", 0.6649, 0.6671, 0.5916], ["N", 0.8367, 0.0021, 0.5897], ["N", 0.6704, 0.166, 0.5915], ["N", 0.8326, 0.4971, 0.5897], ["N", 0.9975, 0.8285, 0.5911], ["N", 0.9977, 0.3345, 0.5908], ["Ga", 0.1661, 0.6664, 0.5494], ["Ga", 0.3323, 0.9996, 0.5483], ["Ga", 0.1645, 0.1661, 0.55], ["Ga", 0.3321, 0.4997, 0.5487], ["Ga", 0.4997, 0.8336, 0.5474], ["Ga", 0.499, 0.3326, 0.5481], ["Ga", 0.6671, 0.667, 0.5488], ["Ga", 0.835, 0.0014, 0.5484], ["Ga", 0.6684, 0.1661, 0.5488], ["Ga", 0.8344, 0.5002, 0.5482], ["Ga", 0.0002, 0.8334, 0.5491], ["Ga", 0.9997, 0.3335, 0.5491], ["N", 0.0, 0.5, 0.5347], ["N", 0.1667, 0.8333, 0.5347], ["N", 0.0, 0.0, 0.5347], ["N", 0.1667, 0.3333, 0.5347], ["N", 0.3333, 0.6667, 0.5347], ["N", 0.3333, 0.1667, 0.5347], ["N", 0.5, 0.5, 0.5347], ["N", 0.6667, 0.8333, 0.5347], ["N", 0.5, 0.0, 0.5347], ["N", 0.6667, 0.3333, 0.5347], ["N", 0.8333, 0.6667, 0.5347], ["N", 0.8333, 0.1667, 0.5347], ["Ga", 0.0, 0.5, 0.4926], ["Ga", 0.1667, 0.8333, 0.4926], ["Ga", 0.0, 0.0, 0.4926], ["Ga", 0.1667, 0.3333, 0.4926], ["Ga", 0.3333, 0.6667, 0.4926], ["Ga", 0.3333, 0.1667, 0.4926], ["Ga", 0.5, 0.5, 0.4926], ["Ga", 0.6667, 0.8333, 0.4926], ["Ga", 0.5, 0.0, 0.4926], ["Ga", 0.6667, 0.3333, 0.4926], ["Ga", 0.8333, 0.6667, 0.4926], ["Ga", 0.8333, 0.1667, 0.4926], ["N", 0.1667, 0.6667, 0.4788], ["N", 0.3333, 1.0, 0.4788], ["N", 0.1667, 0.1667, 0.4788], ["N", 0.3333, 0.5, 0.4788], ["N", 0.5, 0.8333, 0.4788], ["N", 0.5, 0.3333, 0.4788], ["N", 0.6667, 0.6667, 0.4788], ["N", 0.8333, 1.0, 0.4788], ["N", 0.6667, 0.1667, 0.4788], ["N", 0.8333, 0.5, 0.4788], ["N", 0.0, 0.8333, 0.4788], ["N", 1.0, 0.3333, 0.4788], ["Ga", 0.1667, 0.6667, 0.4366], ["Ga", 0.3333, 1.0, 0.4366], ["Ga", 0.1667, 0.1667, 0.4366], ["Ga", 0.3333, 0.5, 0.4366], ["Ga", 0.5, 0.8333, 0.4366], ["Ga", 0.5, 0.3333, 0.4366], ["Ga", 0.6667, 0.6667, 0.4366], ["Ga", 0.8333, 1.0, 0.4366], ["Ga", 0.6667, 0.1667, 0.4366], ["Ga", 0.8333, 0.5, 0.4366], ["Ga", 0.0, 0.8333, 0.4366], ["Ga", 1.0, 0.3333, 0.4366], ["N", 0.0, 0.5, 0.4228], ["N", 0.1667, 0.8333, 0.4228], ["N", 0.0, 0.0, 0.4228], ["N", 0.1667, 0.3333, 0.4228], ["N", 0.3333, 0.6667, 0.4228], ["N", 0.3333, 0.1667, 0.4228], ["N", 0.5, 0.5, 0.4228], ["N", 0.6667, 0.8333, 0.4228], ["N", 0.5, 0.0, 0.4228], ["N", 0.6667, 0.3333, 0.4228], ["N", 0.8333, 0.6667, 0.4228], ["N", 0.8333, 0.1667, 0.4228], ["Ga", 0.0, 0.5, 0.3807], ["Ga", 0.1667, 0.8333, 0.3807], ["Ga", 0.0, 0.0, 0.3807], ["Ga", 0.1667, 0.3333, 0.3807], ["Ga", 0.3333, 0.6667, 0.3807], ["Ga", 0.3333, 0.1667, 0.3807], ["Ga", 0.5, 0.5, 0.3807], ["Ga", 0.6667, 0.8333, 0.3807], ["Ga", 0.5, 0.0, 0.3807], ["Ga", 0.6667, 0.3333, 0.3807], ["Ga", 0.8333, 0.6667, 0.3807], ["Ga", 0.8333, 0.1667, 0.3807], ["N", 0.1667, 0.6667, 0.3669], ["N", 0.3333, 1.0, 0.3669], ["N", 0.1667, 0.1667, 0.3669], ["N", 0.3333, 0.5, 0.3669], ["N", 0.5, 0.8333, 0.3669], ["N", 0.5, 0.3333, 0.3669], ["N", 0.6667, 0.6667, 0.3669], ["N", 0.8333, 1.0, 0.3669], ["N", 0.6667, 0.1667, 0.3669], ["N", 0.8333, 0.5, 0.3669], ["N", 0.0, 0.8333, 0.3669], ["N", 1.0, 0.3333, 0.3669], ["H", 0.3333, 1.0, 0.3449], ["H", 0.1667, 0.1667, 0.3449], ["H", 0.3333, 0.5, 0.3449], ["H", 0.5, 0.8333, 0.3449], ["H", 0.6667, 0.6667, 0.3449], ["H", 0.6667, 0.1667, 0.3449], ["H", 0.8333, 0.5, 0.3449], ["H", 0.0, 0.8333, 0.3449], ["H", 1.0, 0.3333, 0.3449], ["Ga", 0.0026, 0.5001, 0.0038], ["Ga", 0.169, 0.8329, 0.0009], ["Ga", 0.0038, 0.0002, 0.9999], ["Ga", 0.1686, 0.3332, 0.001], ["Ga", 0.3329, 0.6665, 1.0], ["Ga", 0.337, 0.169, 0.9995], ["Ga", 0.5026, 0.5033, 0.0012], ["Ga", 0.6669, 0.8304, 0.998], ["Ga", 0.5004, 0.0001, 0.9992], ["Ga", 0.6667, 0.3333, 0.0009], ["Ga", 0.8376, 0.6695, 0.9987], ["Ga", 0.8415, 0.1717, 0.9981], ["N", 0.1702, 0.6677, 0.0152], ["N", 0.3356, 0.002, 0.0135], ["N", 0.1697, 0.1654, 0.014], ["N", 0.3336, 0.5012, 0.0143], ["N", 0.5031, 0.8348, 0.0128], ["N", 0.5019, 0.3353, 0.0141], ["N", 0.672, 0.6693, 0.0135], ["N", 0.8334, 0.0002, 0.0119], ["N", 0.67, 0.165, 0.0128], ["N", 0.8321, 0.5019, 0.0142], ["N", 0.0025, 0.8345, 0.0139], ["N", 0.003, 0.3325, 0.0151], ["Ga", 0.168, 0.6672, 0.0566], ["Ga", 0.3338, 0.0005, 0.0556], ["Ga", 0.1673, 0.1661, 0.0559], ["Ga", 0.3329, 0.5002, 0.056], ["Ga", 0.501, 0.8337, 0.0553], ["Ga", 0.5002, 0.3334, 0.056], ["Ga", 0.6682, 0.6674, 0.0556], ["Ga", 0.8329, 0.9999, 0.0549], ["Ga", 0.6675, 0.1659, 0.0553], ["Ga", 0.8324, 0.5008, 0.0561], ["Ga", 0.0001, 0.8332, 0.0558], ["Ga", 0.0003, 0.3323, 0.0565], ["N", 0.0, 0.5, 0.0697], ["N", 0.1667, 0.8333, 0.0697], ["N", 0.0, 0.0, 0.0697], ["N", 0.1667, 0.3333, 0.0697], ["N", 0.3333, 0.6667, 0.0697], ["N", 0.3333, 0.1667, 0.0697], ["N", 0.5, 0.5, 0.0697], ["N", 0.6667, 0.8333, 0.0697], ["N", 0.5, 0.0, 0.0697], ["N", 0.6667, 0.3333, 0.0697], ["N", 0.8333, 0.6667, 0.0697], ["N", 0.8333, 0.1667, 0.0697], ["Ga", 0.0, 0.5, 0.1119], ["Ga", 0.1667, 0.8333, 0.1119], ["Ga", 0.0, 0.0, 0.1119], ["Ga", 0.1667, 0.3333, 0.1119], ["Ga", 0.3333, 0.6667, 0.1119], ["Ga", 0.3333, 0.1667, 0.1119], ["Ga", 0.5, 0.5, 0.1119], ["Ga", 0.6667, 0.8333, 0.1119], ["Ga", 0.5, 0.0, 0.1119], ["Ga", 0.6667, 0.3333, 0.1119], ["Ga", 0.8333, 0.6667, 0.1119], ["Ga", 0.8333, 0.1667, 0.1119], ["N", 0.1667, 0.6667, 0.1257], ["N", 0.3333, 1.0, 0.1257], ["N", 0.1667, 0.1667, 0.1257], ["N", 0.3333, 0.5, 0.1257], ["N", 0.5, 0.8333, 0.1257], ["N", 0.5, 0.3333, 0.1257], ["N", 0.6667, 0.6667, 0.1257], ["N", 0.8333, 1.0, 0.1257], ["N", 0.6667, 0.1667, 0.1257], ["N", 0.8333, 0.5, 0.1257], ["N", 0.0, 0.8333, 0.1257], ["N", 1.0, 0.3333, 0.1257], ["Ga", 0.1667, 0.6667, 0.1679], ["Ga", 0.3333, 1.0, 0.1679], ["Ga", 0.1667, 0.1667, 0.1679], ["Ga", 0.3333, 0.5, 0.1679], ["Ga", 0.5, 0.8333, 0.1679], ["Ga", 0.5, 0.3333, 0.1679], ["Ga", 0.6667, 0.6667, 0.1679], ["Ga", 0.8333, 1.0, 0.1679], ["Ga", 0.6667, 0.1667, 0.1679], ["Ga", 0.8333, 0.5, 0.1679], ["Ga", 0.0, 0.8333, 0.1679], ["Ga", 1.0, 0.3333, 0.1679], ["N", 0.0, 0.5, 0.1816], ["N", 0.1667, 0.8333, 0.1816], ["N", 0.0, 0.0, 0.1816], ["N", 0.1667, 0.3333, 0.1816], ["N", 0.3333, 0.6667, 0.1816], ["N", 0.3333, 0.1667, 0.1816], ["N", 0.5, 0.5, 0.1816], ["N", 0.6667, 0.8333, 0.1816], ["N", 0.5, 0.0, 0.1816], ["N", 0.6667, 0.3333, 0.1816], ["N", 0.8333, 0.6667, 0.1816], ["N", 0.8333, 0.1667, 0.1816], ["Ga", 0.0, 0.5, 0.2238], ["Ga", 0.1667, 0.8333, 0.2238], ["Ga", 0.0, 0.0, 0.2238], ["Ga", 0.1667, 0.3333, 0.2238], ["Ga", 0.3333, 0.6667, 0.2238], ["Ga", 0.3333, 0.1667, 0.2238], ["Ga", 0.5, 0.5, 0.2238], ["Ga", 0.6667, 0.8333, 0.2238], ["Ga", 0.5, 0.0, 0.2238], ["Ga", 0.6667, 0.3333, 0.2238], ["Ga", 0.8333, 0.6667, 0.2238], ["Ga", 0.8333, 0.1667, 0.2238], ["N", 0.1667, 0.6667, 0.2376], ["N", 0.3333, 1.0, 0.2376], ["N", 0.1667, 0.1667, 0.2376], ["N", 0.3333, 0.5, 0.2376], ["N", 0.5, 0.8333, 0.2376], ["N", 0.5, 0.3333, 0.2376], ["N", 0.6667, 0.6667, 0.2376], ["N", 0.8333, 1.0, 0.2376], ["N", 0.6667, 0.1667, 0.2376], ["N", 0.8333, 0.5, 0.2376], ["N", 0.0, 0.8333, 0.2376], ["N", 1.0, 0.3333, 0.2376], ["H", 0.3333, 1.0, 0.2596], ["H", 0.1667, 0.1667, 0.2596], ["H", 0.3333, 0.5, 0.2596], ["H", 0.5, 0.8333, 0.2596], ["H", 0.6667, 0.6667, 0.2596], ["H", 0.6667, 0.1667, 0.2596], ["H", 0.8333, 0.5, 0.2596], ["H", 0.0, 0.8333, 0.2596], ["H", 1.0, 0.3333, 0.2596], ["Sn", 0.5121, 0.1655, 0.9335], ["Al", 0.4969, 0.1054, 0.7641], ["O", 0.9617, 0.2664, 0.888], ["Sn", 0.3229, 0.9862, 0.6676], ["O", 0.7837, 0.7182, 0.8425], ["O", 0.9176, 0.9207, 0.6448], ["Al", 0.6635, 0.1613, 0.698], ["Al", 0.7409, 0.8623, 0.7126], ["O", 0.3632, 0.9691, 0.8295], ["O", 0.4866, 0.5151, 0.9624], ["O", 0.0709, 0.3866, 0.7053], ["O", 0.366, 0.1498, 0.7511], ["O", 0.6964, 0.7583, 0.6815], ["Sn", 0.4121, 0.5405, 0.7714], ["Al", 0.7651, 0.6826, 0.8781], ["O", 0.8092, 0.3474, 0.8602], ["Al", 0.5267, 0.8802, 0.6604], ["Sn", 0.3447, 0.3498, 0.9377], ["O", 0.6707, 0.308, 0.9614], ["O", 0.8632, 0.2107, 0.827], ["O", 0.456, 0.9365, 0.772], ["Al", 0.9626, 0.6143, 0.7713], ["Al", 0.3232, 0.6853, 0.7075], ["O", 0.5168, 0.7387, 0.7891], ["O", 0.3505, 0.6845, 0.9603], ["O", 0.8957, 0.5095, 0.7348], ["O", 0.4813, 0.4429, 0.7983], ["O", 0.3878, 0.5159, 0.9143], ["O", 0.8889, 0.2176, 0.9584], ["O", 0.5153, 0.2002, 0.8586], ["O", 0.0382, 0.7815, 0.7516], ["O", 0.8722, 0.037, 0.9193], ["O", 0.3416, 0.1601, 0.6445], ["O", 0.1676, 0.8448, 0.6448], ["Al", 0.1517, 0.5467, 0.8029], ["O", 0.9276, 0.0062, 0.838], ["Al", 0.8451, 0.7591, 0.6665], ["O", 0.3332, 0.5408, 0.6925], ["O", 0.6821, 0.4576, 0.6899], ["O", 0.8548, 0.8808, 0.7871], ["Al", 0.4907, 0.2646, 0.7241], ["O", 0.579, 0.4188, 0.7467], ["Al", 0.3388, 0.5273, 0.6551], ["O", 0.4916, 0.1602, 0.6883], ["Sn", 0.757, 0.5715, 0.7269], ["O", 0.8738, 0.489, 0.9218], ["O", 0.3971, 0.8434, 0.6886], ["Sn", 0.8357, 0.8465, 0.9343], ["Al", 0.04, 0.4903, 0.7296], ["O", 0.9799, 0.4953, 0.9652], ["O", 0.3926, 0.6711, 0.7415], ["O", 0.9229, 0.7063, 0.6949], ["O", 0.903, 0.1766, 0.6454], ["O", 0.6578, 0.7938, 0.9576], ["Al", 0.804, 0.1288, 0.9001], ["O", 0.7103, 0.2085, 0.9161], ["O", 0.2221, 0.2008, 0.8013], ["Al", 0.819, 0.0043, 0.6622], ["Al", 0.6356, 0.4265, 0.7864], ["Al", 0.8118, 0.4526, 0.8878], ["O", 0.4748, 0.7975, 0.9148], ["O", 0.1804, 0.8461, 0.8629], ["Al", 0.8948, 0.8449, 0.8199], ["O", 0.1671, 0.3038, 0.9619], ["O", 0.7453, 0.4305, 0.8169], ["Al", 0.8353, 0.3423, 0.945], ["Al", 0.3144, 0.366, 0.8222], ["O", 0.678, 0.4952, 0.8821], ["Al", 0.0783, 0.0523, 0.7055], ["Al", 0.2312, 0.1831, 0.7632], ["Al", 0.8053, 0.4558, 0.6628], ["O", 0.368, 0.1955, 0.9597], ["O", 0.6521, 0.3417, 0.6412], ["O", 0.6569, 0.917, 0.735], ["Al", 0.5239, 0.8368, 0.7579], ["O", 0.2519, 0.7262, 0.8089], ["Al", 0.0008, 0.6425, 0.9448], ["O", 0.4708, 0.996, 0.9587], ["Al", 0.2214, 0.2525, 0.8768], ["Al", 0.9926, 0.3177, 0.8522], ["Al", 0.7863, 0.037, 0.8379], ["Al", 0.9104, 0.5227, 0.8342], ["Al", 0.9417, 0.8734, 0.7582], ["O", 0.8147, 0.312, 0.6841], ["O", 0.1564, 0.2105, 0.6901], ["O", 0.1658, 0.4025, 0.6448], ["O", 0.2228, 0.104, 0.8616], ["Sn", 0.4513, 0.8475, 0.8183], ["O", 0.3793, 0.0023, 0.9049], ["O", 0.9607, 0.4691, 0.6456], ["O", 0.7062, 0.0004, 0.8735], ["O", 0.4557, 0.4693, 0.6431], ["O", 0.3879, 0.3748, 0.8576], ["Sn", 0.6679, 0.2232, 0.8288], ["O", 0.6785, 0.7515, 0.8993], ["O", 0.0062, 0.6634, 0.8091], ["Al", 0.0557, 0.7497, 0.8874], ["O", 0.7882, 0.5821, 0.7728], ["O", 0.936, 0.6045, 0.8681], ["Sn", 0.3241, 0.826, 0.9339], ["O", 0.8732, 0.6983, 0.9582], ["O", 0.481, 0.7613, 0.8523], ["O", 0.4721, 0.9862, 0.6415], ["O", 0.9935, 0.0049, 0.9599], ["O", 0.2675, 0.4795, 0.8029], ["O", 0.1724, 0.9512, 0.6998], ["O", 0.3986, 0.6965, 0.6422], ["O", 0.1308, 0.7023, 0.9149], ["Al", 0.0224, 0.1659, 0.9407], ["O", 0.0708, 0.5234, 0.7686], ["Sn", 0.4948, 0.3334, 0.6651], ["Al", 0.3376, 0.026, 0.8653], ["O", 0.6695, 0.9049, 0.6382], ["O", 0.1563, 0.6641, 0.7147], ["Al", 0.9874, 0.341, 0.6674], ["O", 0.9225, 0.782, 0.9015], ["O", 0.8207, 0.6217, 0.6435], ["O", 0.6749, 0.0194, 0.6825], ["O", 0.1376, 0.2765, 0.8458], ["O", 0.4602, 0.289, 0.9096], ["O", 0.1691, 0.2192, 0.9127], ["Al", 0.0814, 0.7753, 0.7141], ["Al", 0.1729, 0.8264, 0.8239], ["Al", 0.4779, 0.6581, 0.9391], ["O", 0.7952, 0.7686, 0.7349], ["O", 0.411, 0.3426, 0.7023], ["O", 0.5734, 0.2312, 0.7912], ["O", 0.6353, 0.0211, 0.8194], ["O", 0.0477, 0.4762, 0.8334], ["O", 0.1611, 0.7985, 0.9621], ["Al", 0.5165, 0.3499, 0.8742], ["O", 0.6059, 0.1845, 0.7333], ["O", 0.076, 0.0477, 0.7451], ["Al", 0.1138, 0.0871, 0.8306], ["Al", 0.5751, 0.8213, 0.8836], ["Al", 0.2493, 0.3646, 0.7084], ["O", 0.2737, 0.3579, 0.748], ["O", 0.0845, 0.9223, 0.8166], ["O", 0.9013, 0.9943, 0.6969]]}, "definitions": "The barrier for holes is the channel's valence edge less the insulator's, and that for electrons is the insulator's conduction edge less the channel's. By our own rule, the glass's valence edge passes over one filled level for every 20 anions, which in oxides usually puts it 0.2 to 0.7 eV under the highest, and with nitrogen can put it further. Its conduction edge passes over up to as many empty levels that are spread over fewer than ten atoms.", "run_times": ["r²SCAN and HSE06 on the channel's crystal (4 atoms): 11 s on 16 vCPUs (Intel Xeon).", "melt, quench and vibrations of the glass with PET-MAD, 6 runs (117 atoms): 1,785 to 2,084 s each on 4 vCPUs (AMD EPYC, Intel Xeon).", "r²SCAN relaxation of the glass in the DFT code, 6 runs (117 atoms): 78 to 272 s each on 16 vCPUs (AMD EPYC).", "levels of the glass in the DFT code, once with HSE06 and twice with dielectric-dependent PBE0, 6 runs (117 atoms): 164 to 583 s each on 16 vCPUs (AMD EPYC, Intel Xeon).", "melt and quench of the insulator on the channel with PET-MAD, 10 runs (307 atoms): 689 to 3,049 s each on 16 vCPUs (AMD EPYC, Intel Xeon).", "r²SCAN relaxation of the stack in the DFT code, 10 runs (397 atoms): 289 to 475 s each on 16 vCPUs (AMD EPYC, Intel Xeon)."]}